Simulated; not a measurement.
{"material": "amorphous Y₀.₇Si₀.₃O₁.₆₅ on GaN", "family": "amorphous insulators on GaN and silicon carbide", "design": {"channel": "GaN", "host": "Y", "guest": "Si", "share": 0.3, "nitrogen": 0}, "what": "one periodic stack of amorphous Y₀.₇Si₀.₃O₁.₆₅ and GaN(0001), with two interfaces", "formula": "Ga120Y28H18N120O75Si12", "method": "Quenched from the melt with the learned potential PET-MAD, and partly relaxed in r²SCAN with the channel's inner planes held. The barriers use this stack's line-up, HSE06 edges for the channel, and dielectric-dependent PBE0 edges for the vibrating glass. The channel is two mirrored halves, whose backs are capped with hydrogen and face each other across a gap.", "check_against_measurements": {"summary": "Barriers for holes were compared with 18 photoemission values from three groups, mostly of simple oxides on GaN. A change of insulator within one group's values was 0.63 eV off, against 1.03 eV for predicting no change, but among the metal oxides alone it was hardly better than predicting no change. Barriers for electrons failed the same check (1.6 eV off, no better than no change), and oxynitrides, the interface's own dipole and the other properties are unchecked.", "properties": {"barrier for holes": {"bar": "missed, with an error in a change of 0.63 eV, where 0.5 was allowed and predicting no change gives 1.03", "least_change_taken_as_resolved": "0.65 eV"}}, "failed": {"barrier for electrons": "an error in a change of 1.63 eV, against a bar of 0.50 and 1.60 for predicting no change"}}, "known_limit": "Against 12 measured cases on GaN and SiC, ten of this method's conduction edges were within about 0.8 eV, as often high as low. MgO's was about 3 eV too low, and that of an oxide of Al and Ti 1.5 eV too high. So a change in the barrier for electrons between insulators was no better than predicting none.", "caveats": ["By our own rule, a cell is partly crystallised if its cations' strongest Bragg peak is over half a perfect crystal's. Glassy ones have 0.15 to 0.4 of it, and some lie between.", "The hybrid's gaps of these glasses can miss those of real films by about 2 eV either way. Silica's is 9.9 eV against a measured 8.9 (Afanas'ev and Stesmans, 2000), and MgO's barriers on GaN are 2.3 eV for holes and 0.1 for electrons, against a measured 1.2 and 2.8 (Supardan and colleagues, 2019)."], "quench_ps": 13.8, "partly_crystallised": false, "strongest_bragg_peak_of_the_cations": 0.163, "barriers_ev": {"electrons": 2.668, "holes": 0.729}, "r2scan_gap_at_one_k_point_ev": 2.06, "largest_force_left_ev_angstrom": 0.046, "structure_from_learned_potential": {"lattice_angstrom": [[9.567, 5.524, 0.0], [-9.567, 5.524, 0.0], [0.0, 0.0, 46.255]], "sites_fractional": [["Ga", 0.0045, 0.5005, 0.6089], ["Ga", 0.1678, 0.8388, 0.606], ["Ga", 0.9982, 0.9984, 0.6074], ["Ga", 0.1674, 0.3308, 0.6078], ["Ga", 0.3346, 0.6666, 0.6072], ["Ga", 0.3357, 0.1696, 0.6034], ["Ga", 0.5002, 0.503, 0.6061], ["Ga", 0.6635, 0.8335, 0.6037], ["Ga", 0.5019, 0.0047, 0.6055], ["Ga", 0.6703, 0.3372, 0.6036], ["Ga", 0.8346, 0.6676, 0.6078], ["Ga", 0.835, 0.1681, 0.6089], ["N", 0.1686, 0.6677, 0.594], ["N", 0.3359, 0.0029, 0.5915], ["N", 0.1656, 0.1639, 0.5926], ["N", 0.3308, 0.4998, 0.5928], ["N", 0.4963, 0.8352, 0.5925], ["N", 0.5023, 0.3386, 0.5917], ["N", 0.669, 0.6679, 0.5921], ["N", 0.8329, 0.0016, 0.5932], ["N", 0.671, 0.169, 0.5922], ["N", 0.8398, 0.5035, 0.5936], ["N", 0.9984, 0.8332, 0.5926], ["N", 0.001, 0.3341, 0.5938], ["Ga", 0.1668, 0.6663, 0.5511], ["Ga", 0.3336, 0.9999, 0.5498], ["Ga", 0.1658, 0.1662, 0.5504], ["Ga", 0.3325, 0.4997, 0.5507], ["Ga", 0.4987, 0.8333, 0.5501], ["Ga", 0.5003, 0.3345, 0.5497], ["Ga", 0.6674, 0.6663, 0.5503], ["Ga", 0.834, 0.0011, 0.5507], ["Ga", 0.668, 0.1666, 0.5503], ["Ga", 0.8355, 0.5015, 0.5508], ["Ga", 0.9994, 0.8334, 0.5507], ["Ga", 0.9999, 0.3335, 0.5514], ["N", 0.0, 0.5, 0.5366], ["N", 0.1667, 0.8333, 0.5366], ["N", 0.0, 0.0, 0.5366], ["N", 0.1667, 0.3333, 0.5366], ["N", 0.3333, 0.6667, 0.5366], ["N", 0.3333, 0.1667, 0.5366], ["N", 0.5, 0.5, 0.5366], ["N", 0.6667, 0.8333, 0.5366], ["N", 0.5, 0.0, 0.5366], ["N", 0.6667, 0.3333, 0.5366], ["N", 0.8333, 0.6667, 0.5366], ["N", 0.8333, 0.1667, 0.5366], ["Ga", 0.0, 0.5, 0.4943], ["Ga", 0.1667, 0.8333, 0.4943], ["Ga", 0.0, 0.0, 0.4943], ["Ga", 0.1667, 0.3333, 0.4943], ["Ga", 0.3333, 0.6667, 0.4943], ["Ga", 0.3333, 0.1667, 0.4943], ["Ga", 0.5, 0.5, 0.4943], ["Ga", 0.6667, 0.8333, 0.4943], ["Ga", 0.5, 0.0, 0.4943], ["Ga", 0.6667, 0.3333, 0.4943], ["Ga", 0.8333, 0.6667, 0.4943], ["Ga", 0.8333, 0.1667, 0.4943], ["N", 0.1667, 0.6667, 0.4804], ["N", 0.3333, 1.0, 0.4804], ["N", 0.1667, 0.1667, 0.4804], ["N", 0.3333, 0.5, 0.4804], ["N", 0.5, 0.8333, 0.4804], ["N", 0.5, 0.3333, 0.4804], ["N", 0.6667, 0.6667, 0.4804], ["N", 0.8333, 1.0, 0.4804], ["N", 0.6667, 0.1667, 0.4804], ["N", 0.8333, 0.5, 0.4804], ["N", 0.0, 0.8333, 0.4804], ["N", 1.0, 0.3333, 0.4804], ["Ga", 0.1667, 0.6667, 0.4381], ["Ga", 0.3333, 1.0, 0.4381], ["Ga", 0.1667, 0.1667, 0.4381], ["Ga", 0.3333, 0.5, 0.4381], ["Ga", 0.5, 0.8333, 0.4381], ["Ga", 0.5, 0.3333, 0.4381], ["Ga", 0.6667, 0.6667, 0.4381], ["Ga", 0.8333, 1.0, 0.4381], ["Ga", 0.6667, 0.1667, 0.4381], ["Ga", 0.8333, 0.5, 0.4381], ["Ga", 0.0, 0.8333, 0.4381], ["Ga", 1.0, 0.3333, 0.4381], ["N", 0.0, 0.5, 0.4243], ["N", 0.1667, 0.8333, 0.4243], ["N", 0.0, 0.0, 0.4243], ["N", 0.1667, 0.3333, 0.4243], ["N", 0.3333, 0.6667, 0.4243], ["N", 0.3333, 0.1667, 0.4243], ["N", 0.5, 0.5, 0.4243], ["N", 0.6667, 0.8333, 0.4243], ["N", 0.5, 0.0, 0.4243], ["N", 0.6667, 0.3333, 0.4243], ["N", 0.8333, 0.6667, 0.4243], ["N", 0.8333, 0.1667, 0.4243], ["Ga", 0.0, 0.5, 0.382], ["Ga", 0.1667, 0.8333, 0.382], ["Ga", 0.0, 0.0, 0.382], ["Ga", 0.1667, 0.3333, 0.382], ["Ga", 0.3333, 0.6667, 0.382], ["Ga", 0.3333, 0.1667, 0.382], ["Ga", 0.5, 0.5, 0.382], ["Ga", 0.6667, 0.8333, 0.382], ["Ga", 0.5, 0.0, 0.382], ["Ga", 0.6667, 0.3333, 0.382], ["Ga", 0.8333, 0.6667, 0.382], ["Ga", 0.8333, 0.1667, 0.382], ["N", 0.1667, 0.6667, 0.3682], ["N", 0.3333, 1.0, 0.3682], ["N", 0.1667, 0.1667, 0.3682], ["N", 0.3333, 0.5, 0.3682], ["N", 0.5, 0.8333, 0.3682], ["N", 0.5, 0.3333, 0.3682], ["N", 0.6667, 0.6667, 0.3682], ["N", 0.8333, 1.0, 0.3682], ["N", 0.6667, 0.1667, 0.3682], ["N", 0.8333, 0.5, 0.3682], ["N", 0.0, 0.8333, 0.3682], ["N", 1.0, 0.3333, 0.3682], ["H", 0.3333, 1.0, 0.3461], ["H", 0.1667, 0.1667, 0.3461], ["H", 0.3333, 0.5, 0.3461], ["H", 0.5, 0.8333, 0.3461], ["H", 0.6667, 0.6667, 0.3461], ["H", 0.6667, 0.1667, 0.3461], ["H", 0.8333, 0.5, 0.3461], ["H", 0.0, 0.8333, 0.3461], ["H", 1.0, 0.3333, 0.3461], ["Ga", 0.9919, 0.4939, 0.9997], ["Ga", 0.1676, 0.8305, 0.0056], ["Ga", 0.0006, 0.0049, 0.997], ["Ga", 0.1684, 0.3342, 0.9977], ["Ga", 0.3434, 0.6647, 0.9982], ["Ga", 0.3317, 0.1651, 0.9994], ["Ga", 0.5033, 0.4936, 0.0006], ["Ga", 0.6673, 0.8341, 0.0013], ["Ga", 0.5031, 0.9976, 0.0007], ["Ga", 0.6639, 0.3262, 0.0014], ["Ga", 0.8304, 0.6687, 0.9994], ["Ga", 0.8364, 0.166, 0.0022], ["N", 0.1662, 0.6607, 0.0115], ["N", 0.3344, 0.9976, 0.0133], ["N", 0.1664, 0.1669, 0.0131], ["N", 0.3368, 0.496, 0.0134], ["N", 0.4988, 0.8309, 0.0149], ["N", 0.4985, 0.3253, 0.015], ["N", 0.666, 0.6666, 0.014], ["N", 0.8368, 0.9984, 0.0148], ["N", 0.6672, 0.1635, 0.0156], ["N", 0.8298, 0.5009, 0.013], ["N", 0.0005, 0.8337, 0.0122], ["N", 0.0023, 0.3354, 0.0137], ["Ga", 0.1672, 0.6644, 0.056], ["Ga", 0.3353, 0.0017, 0.0566], ["Ga", 0.1663, 0.167, 0.0553], ["Ga", 0.3336, 0.4988, 0.0556], ["Ga", 0.4998, 0.8328, 0.0564], ["Ga", 0.4996, 0.3323, 0.0566], ["Ga", 0.6661, 0.6666, 0.0562], ["Ga", 0.8342, 0.9997, 0.0564], ["Ga", 0.6669, 0.1662, 0.0569], ["Ga", 0.8327, 0.5001, 0.056], ["Ga", 0.9986, 0.8342, 0.0561], ["Ga", 0.001, 0.3333, 0.056], ["N", 0.0, 0.5, 0.07], ["N", 0.1667, 0.8333, 0.07], ["N", 0.0, 0.0, 0.07], ["N", 0.1667, 0.3333, 0.07], ["N", 0.3333, 0.6667, 0.07], ["N", 0.3333, 0.1667, 0.07], ["N", 0.5, 0.5, 0.07], ["N", 0.6667, 0.8333, 0.07], ["N", 0.5, 0.0, 0.07], ["N", 0.6667, 0.3333, 0.07], ["N", 0.8333, 0.6667, 0.07], ["N", 0.8333, 0.1667, 0.07], ["Ga", 0.0, 0.5, 0.1123], ["Ga", 0.1667, 0.8333, 0.1123], ["Ga", 0.0, 0.0, 0.1123], ["Ga", 0.1667, 0.3333, 0.1123], ["Ga", 0.3333, 0.6667, 0.1123], ["Ga", 0.3333, 0.1667, 0.1123], ["Ga", 0.5, 0.5, 0.1123], ["Ga", 0.6667, 0.8333, 0.1123], ["Ga", 0.5, 0.0, 0.1123], ["Ga", 0.6667, 0.3333, 0.1123], ["Ga", 0.8333, 0.6667, 0.1123], ["Ga", 0.8333, 0.1667, 0.1123], ["N", 0.1667, 0.6667, 0.1261], ["N", 0.3333, 1.0, 0.1261], ["N", 0.1667, 0.1667, 0.1261], ["N", 0.3333, 0.5, 0.1261], ["N", 0.5, 0.8333, 0.1261], ["N", 0.5, 0.3333, 0.1261], ["N", 0.6667, 0.6667, 0.1261], ["N", 0.8333, 1.0, 0.1261], ["N", 0.6667, 0.1667, 0.1261], ["N", 0.8333, 0.5, 0.1261], ["N", 0.0, 0.8333, 0.1261], ["N", 1.0, 0.3333, 0.1261], ["Ga", 0.1667, 0.6667, 0.1684], ["Ga", 0.3333, 1.0, 0.1684], ["Ga", 0.1667, 0.1667, 0.1684], ["Ga", 0.3333, 0.5, 0.1684], ["Ga", 0.5, 0.8333, 0.1684], ["Ga", 0.5, 0.3333, 0.1684], ["Ga", 0.6667, 0.6667, 0.1684], ["Ga", 0.8333, 1.0, 0.1684], ["Ga", 0.6667, 0.1667, 0.1684], ["Ga", 0.8333, 0.5, 0.1684], ["Ga", 0.0, 0.8333, 0.1684], ["Ga", 1.0, 0.3333, 0.1684], ["N", 0.0, 0.5, 0.1823], ["N", 0.1667, 0.8333, 0.1823], ["N", 0.0, 0.0, 0.1823], ["N", 0.1667, 0.3333, 0.1823], ["N", 0.3333, 0.6667, 0.1823], ["N", 0.3333, 0.1667, 0.1823], ["N", 0.5, 0.5, 0.1823], ["N", 0.6667, 0.8333, 0.1823], ["N", 0.5, 0.0, 0.1823], ["N", 0.6667, 0.3333, 0.1823], ["N", 0.8333, 0.6667, 0.1823], ["N", 0.8333, 0.1667, 0.1823], ["Ga", 0.0, 0.5, 0.2246], ["Ga", 0.1667, 0.8333, 0.2246], ["Ga", 0.0, 0.0, 0.2246], ["Ga", 0.1667, 0.3333, 0.2246], ["Ga", 0.3333, 0.6667, 0.2246], ["Ga", 0.3333, 0.1667, 0.2246], ["Ga", 0.5, 0.5, 0.2246], ["Ga", 0.6667, 0.8333, 0.2246], ["Ga", 0.5, 0.0, 0.2246], ["Ga", 0.6667, 0.3333, 0.2246], ["Ga", 0.8333, 0.6667, 0.2246], ["Ga", 0.8333, 0.1667, 0.2246], ["N", 0.1667, 0.6667, 0.2384], ["N", 0.3333, 1.0, 0.2384], ["N", 0.1667, 0.1667, 0.2384], ["N", 0.3333, 0.5, 0.2384], ["N", 0.5, 0.8333, 0.2384], ["N", 0.5, 0.3333, 0.2384], ["N", 0.6667, 0.6667, 0.2384], ["N", 0.8333, 1.0, 0.2384], ["N", 0.6667, 0.1667, 0.2384], ["N", 0.8333, 0.5, 0.2384], ["N", 0.0, 0.8333, 0.2384], ["N", 1.0, 0.3333, 0.2384], ["H", 0.3333, 1.0, 0.2605], ["H", 0.1667, 0.1667, 0.2605], ["H", 0.3333, 0.5, 0.2605], ["H", 0.5, 0.8333, 0.2605], ["H", 0.6667, 0.6667, 0.2605], ["H", 0.6667, 0.1667, 0.2605], ["H", 0.8333, 0.5, 0.2605], ["H", 0.0, 0.8333, 0.2605], ["H", 1.0, 0.3333, 0.2605], ["Si", 0.4996, 0.6657, 0.6596], ["Y", 0.7961, 0.4127, 0.7462], ["Y", 0.8028, 0.7554, 0.8546], ["O", 0.5263, 0.1896, 0.6894], ["Si", 0.6792, 0.5604, 0.9419], ["O", 0.6287, 0.814, 0.6436], ["Y", 0.2295, 0.5505, 0.8589], ["Y", 0.0022, 0.3246, 0.8067], ["Si", 0.3244, 0.5682, 0.7811], ["O", 0.9681, 0.8407, 0.8214], ["O", 0.338, 0.1631, 0.9601], ["O", 0.8316, 0.3111, 0.7024], ["O", 0.0196, 0.5062, 0.6502], ["O", 0.701, 0.8415, 0.8265], ["O", 0.3873, 0.768, 0.8729], ["O", 0.9565, 0.7196, 0.8864], ["Y", 0.6512, 0.6171, 0.7442], ["O", 0.9461, 0.1271, 0.8407], ["O", 0.0089, 0.4876, 0.8382], ["O", 0.534, 0.0031, 0.9611], ["O", 0.5731, 0.2587, 0.8668], ["O", 0.3559, 0.6721, 0.6503], ["O", 0.5171, 0.0497, 0.6453], ["O", 0.726, 0.8669, 0.7551], ["Y", 0.6784, 0.0916, 0.6852], ["O", 0.7019, 0.4927, 0.7151], ["Y", 0.5525, 0.392, 0.8353], ["O", 0.9931, 0.0016, 0.7462], ["Y", 0.2102, 0.8486, 0.8902], ["O", 0.4092, 0.338, 0.9102], ["O", 0.3662, 0.9911, 0.8484], ["O", 0.3656, 0.1822, 0.6443], ["O", 0.153, 0.9841, 0.9128], ["Y", 0.1733, 0.2269, 0.7523], ["Y", 0.9532, 0.6233, 0.806], ["O", 0.4312, 0.2102, 0.8049], ["Y", 0.8941, 0.9741, 0.798], ["O", 0.6301, 0.0551, 0.8579], ["Y", 0.0141, 0.3136, 0.6759], ["O", 0.2502, 0.7648, 0.9278], ["O", 0.8301, 0.3092, 0.9111], ["Si", 0.5008, 0.2713, 0.7737], ["O", 0.2509, 0.8951, 0.7564], ["Si", 0.8448, 0.9316, 0.7298], ["O", 0.5648, 0.6905, 0.6913], ["O", 0.9592, 0.4755, 0.9584], ["O", 0.8402, 0.7935, 0.7147], ["Si", 0.5081, 0.1886, 0.6553], ["O", 0.612, 0.611, 0.9166], ["O", 0.185, 0.7851, 0.8068], ["Si", 0.1027, 0.1975, 0.857], ["Si", 0.6846, 0.0126, 0.9517], ["Si", 0.4645, 0.4963, 0.8984], ["O", 0.4477, 0.0357, 0.9007], ["Y", 0.8904, 0.4965, 0.8767], ["O", 0.0636, 0.2104, 0.8913], ["Y", 0.6372, 0.0156, 0.7627], ["O", 0.1899, 0.4085, 0.7774], ["O", 0.8368, 0.1696, 0.6488], ["O", 0.8242, 0.6592, 0.6479], ["O", 0.1622, 0.3419, 0.9583], ["O", 0.1976, 0.9819, 0.7027], ["Si", 0.2901, 0.81, 0.7801], ["O", 0.5883, 0.1994, 0.7594], ["Y", 0.1732, 0.125, 0.6722], ["Y", 0.8134, 0.4924, 0.6774], ["O", 0.8221, 0.1503, 0.9627], ["Y", 0.2124, 0.0148, 0.8181], ["O", 0.3617, 0.6523, 0.9599], ["Y", 0.04, 0.8065, 0.7324], ["O", 0.6179, 0.4342, 0.7777], ["O", 0.8776, 0.657, 0.7627], ["O", 0.3458, 0.5408, 0.9038], ["Y", 0.3957, 0.0647, 0.7254], ["O", 0.7743, 0.5438, 0.8393], ["O", 0.6708, 0.8649, 0.9622], ["O", 0.5605, 0.4661, 0.9645], ["O", 0.8172, 0.0101, 0.7033], ["O", 0.6679, 0.9957, 0.9174], ["O", 0.6812, 0.2939, 0.9617], ["O", 0.4543, 0.9065, 0.7905], ["O", 0.1208, 0.119, 0.7937], ["Y", 0.1806, 0.185, 0.9306], ["O", 0.4923, 0.5302, 0.6447], ["Y", 0.5094, 0.8456, 0.8334], ["O", 0.3506, 0.6244, 0.815], ["Y", 0.4958, 0.2088, 0.9294], ["O", 0.1791, 0.8527, 0.6448], ["O", 0.4584, 0.5774, 0.7656], ["Y", 0.8235, 0.0939, 0.8838], ["O", 0.6496, 0.3287, 0.6439], ["O", 0.2725, 0.6699, 0.765], ["O", 0.1823, 0.3502, 0.8419], ["O", 0.5183, 0.5249, 0.8651], ["O", 0.927, 0.4413, 0.7816], ["Si", 0.8144, 0.3797, 0.9401], ["Y", 0.4527, 0.7966, 0.9204], ["O", 0.5391, 0.9816, 0.721], ["Y", 0.1815, 0.7094, 0.6708], ["O", 0.017, 0.6427, 0.7027], ["Y", 0.9377, 0.8551, 0.9223], ["O", 0.1863, 0.1148, 0.8549], ["O", 0.1588, 0.2999, 0.6464], ["O", 0.127, 0.2408, 0.7051], ["O", 0.3777, 0.2343, 0.7498], ["O", 0.8428, 0.1359, 0.7823], ["O", 0.0935, 0.5529, 0.8928], ["O", 0.8331, 0.9037, 0.8893], ["Si", 0.5061, 0.0884, 0.8674], ["O", 0.0088, 0.0135, 0.9579], ["Y", 0.8007, 0.8226, 0.6696], ["Y", 0.1682, 0.5273, 0.9344], ["O", 0.8158, 0.6852, 0.9585], ["O", 0.7459, 0.474, 0.9246], ["O", 0.9862, 0.9866, 0.6474]]}, "structure_after_r2scan": {"lattice_angstrom": [[9.567, 5.524, 0.0], [-9.567, 5.524, 0.0], [0.0, 0.0, 46.255]], "sites_fractional": [["Ga", 0.0028, 0.5006, 0.6088], ["Ga", 0.1678, 0.8384, 0.6063], ["Ga", 0.9999, 0.0004, 0.6075], ["Ga", 0.166, 0.3327, 0.6079], ["Ga", 0.3335, 0.6664, 0.6073], ["Ga", 0.334, 0.1698, 0.6032], ["Ga", 0.4991, 0.5022, 0.6063], ["Ga", 0.6617, 0.8322, 0.6045], ["Ga", 0.5007, 0.0061, 0.6061], ["Ga", 0.6688, 0.3371, 0.6038], ["Ga", 0.8335, 0.6691, 0.6077], ["Ga", 0.8331, 0.1677, 0.6092], ["N", 0.1678, 0.6674, 0.5939], ["N", 0.3351, 0.0033, 0.5916], ["N", 0.1651, 0.1661, 0.5926], ["N", 0.3307, 0.5005, 0.5928], ["N", 0.4962, 0.8364, 0.593], ["N", 0.5014, 0.3386, 0.5915], ["N", 0.6671, 0.6677, 0.5921], ["N", 0.8317, 0.0004, 0.5938], ["N", 0.6697, 0.1692, 0.5923], ["N", 0.8382, 0.504, 0.5936], ["N", 0.9991, 0.8345, 0.5928], ["N", 0.999, 0.3337, 0.5938], ["Ga", 0.1667, 0.6662, 0.5512], ["Ga", 0.3335, 0.9999, 0.5499], ["Ga", 0.1656, 0.1666, 0.5505], ["Ga", 0.3324, 0.4997, 0.5508], ["Ga", 0.4988, 0.8336, 0.5505], ["Ga", 0.5003, 0.3347, 0.5497], ["Ga", 0.6671, 0.6664, 0.5504], ["Ga", 0.8337, 0.0009, 0.5511], ["Ga", 0.6678, 0.1666, 0.5504], ["Ga", 0.8353, 0.5016, 0.5509], ["Ga", 0.9996, 0.8336, 0.5509], ["Ga", 0.9996, 0.3334, 0.5515], ["N", 0.0, 0.5, 0.5366], ["N", 0.1667, 0.8333, 0.5366], ["N", 0.0, 0.0, 0.5366], ["N", 0.1667, 0.3333, 0.5366], ["N", 0.3333, 0.6667, 0.5366], ["N", 0.3333, 0.1667, 0.5366], ["N", 0.5, 0.5, 0.5366], ["N", 0.6667, 0.8333, 0.5366], ["N", 0.5, 0.0, 0.5366], ["N", 0.6667, 0.3333, 0.5366], ["N", 0.8333, 0.6667, 0.5366], ["N", 0.8333, 0.1667, 0.5366], ["Ga", 0.0, 0.5, 0.4943], ["Ga", 0.1667, 0.8333, 0.4943], ["Ga", 0.0, 0.0, 0.4943], ["Ga", 0.1667, 0.3333, 0.4943], ["Ga", 0.3333, 0.6667, 0.4943], ["Ga", 0.3333, 0.1667, 0.4943], ["Ga", 0.5, 0.5, 0.4943], ["Ga", 0.6667, 0.8333, 0.4943], ["Ga", 0.5, 0.0, 0.4943], ["Ga", 0.6667, 0.3333, 0.4943], ["Ga", 0.8333, 0.6667, 0.4943], ["Ga", 0.8333, 0.1667, 0.4943], ["N", 0.1667, 0.6667, 0.4804], ["N", 0.3333, 1.0, 0.4804], ["N", 0.1667, 0.1667, 0.4804], ["N", 0.3333, 0.5, 0.4804], ["N", 0.5, 0.8333, 0.4804], ["N", 0.5, 0.3333, 0.4804], ["N", 0.6667, 0.6667, 0.4804], ["N", 0.8333, 1.0, 0.4804], ["N", 0.6667, 0.1667, 0.4804], ["N", 0.8333, 0.5, 0.4804], ["N", 0.0, 0.8333, 0.4804], ["N", 1.0, 0.3333, 0.4804], ["Ga", 0.1667, 0.6667, 0.4381], ["Ga", 0.3333, 1.0, 0.4381], ["Ga", 0.1667, 0.1667, 0.4381], ["Ga", 0.3333, 0.5, 0.4381], ["Ga", 0.5, 0.8333, 0.4381], ["Ga", 0.5, 0.3333, 0.4381], ["Ga", 0.6667, 0.6667, 0.4381], ["Ga", 0.8333, 1.0, 0.4381], ["Ga", 0.6667, 0.1667, 0.4381], ["Ga", 0.8333, 0.5, 0.4381], ["Ga", 0.0, 0.8333, 0.4381], ["Ga", 1.0, 0.3333, 0.4381], ["N", 0.0, 0.5, 0.4243], ["N", 0.1667, 0.8333, 0.4243], ["N", 0.0, 0.0, 0.4243], ["N", 0.1667, 0.3333, 0.4243], ["N", 0.3333, 0.6667, 0.4243], ["N", 0.3333, 0.1667, 0.4243], ["N", 0.5, 0.5, 0.4243], ["N", 0.6667, 0.8333, 0.4243], ["N", 0.5, 0.0, 0.4243], ["N", 0.6667, 0.3333, 0.4243], ["N", 0.8333, 0.6667, 0.4243], ["N", 0.8333, 0.1667, 0.4243], ["Ga", 0.0, 0.5, 0.382], ["Ga", 0.1667, 0.8333, 0.382], ["Ga", 0.0, 0.0, 0.382], ["Ga", 0.1667, 0.3333, 0.382], ["Ga", 0.3333, 0.6667, 0.382], ["Ga", 0.3333, 0.1667, 0.382], ["Ga", 0.5, 0.5, 0.382], ["Ga", 0.6667, 0.8333, 0.382], ["Ga", 0.5, 0.0, 0.382], ["Ga", 0.6667, 0.3333, 0.382], ["Ga", 0.8333, 0.6667, 0.382], ["Ga", 0.8333, 0.1667, 0.382], ["N", 0.1667, 0.6667, 0.3682], ["N", 0.3333, 1.0, 0.3682], ["N", 0.1667, 0.1667, 0.3682], ["N", 0.3333, 0.5, 0.3682], ["N", 0.5, 0.8333, 0.3682], ["N", 0.5, 0.3333, 0.3682], ["N", 0.6667, 0.6667, 0.3682], ["N", 0.8333, 1.0, 0.3682], ["N", 0.6667, 0.1667, 0.3682], ["N", 0.8333, 0.5, 0.3682], ["N", 0.0, 0.8333, 0.3682], ["N", 1.0, 0.3333, 0.3682], ["H", 0.3333, 1.0, 0.3461], ["H", 0.1667, 0.1667, 0.3461], ["H", 0.3333, 0.5, 0.3461], ["H", 0.5, 0.8333, 0.3461], ["H", 0.6667, 0.6667, 0.3461], ["H", 0.6667, 0.1667, 0.3461], ["H", 0.8333, 0.5, 0.3461], ["H", 0.0, 0.8333, 0.3461], ["H", 1.0, 0.3333, 0.3461], ["Ga", 0.9905, 0.4937, 0.9998], ["Ga", 0.168, 0.8312, 0.0044], ["Ga", 0.001, 0.0063, 0.9972], ["Ga", 0.1681, 0.3354, 0.9975], ["Ga", 0.3433, 0.6662, 0.9981], ["Ga", 0.332, 0.1664, 0.9982], ["Ga", 0.5031, 0.4944, 0.0007], ["Ga", 0.6685, 0.8349, 0.0012], ["Ga", 0.5036, 0.9974, 0.0007], ["Ga", 0.6624, 0.3256, 0.0011], ["Ga", 0.8307, 0.6691, 0.9995], ["Ga", 0.8361, 0.1662, 0.002], ["N", 0.1651, 0.661, 0.0116], ["N", 0.3346, 0.9985, 0.0128], ["N", 0.1678, 0.1684, 0.013], ["N", 0.3371, 0.4974, 0.0133], ["N", 0.5, 0.8313, 0.0151], ["N", 0.4982, 0.3259, 0.0148], ["N", 0.6664, 0.6671, 0.0141], ["N", 0.8373, 0.9999, 0.015], ["N", 0.6673, 0.1643, 0.0155], ["N", 0.8286, 0.5004, 0.0131], ["N", 0.001, 0.8342, 0.0122], ["N", 0.0017, 0.3356, 0.0138], ["Ga", 0.167, 0.6646, 0.0558], ["Ga", 0.3351, 0.0018, 0.0561], ["Ga", 0.1667, 0.1674, 0.055], ["Ga", 0.3336, 0.499, 0.0554], ["Ga", 0.5, 0.8329, 0.0564], ["Ga", 0.4994, 0.3321, 0.0563], ["Ga", 0.666, 0.6668, 0.0561], ["Ga", 0.8342, 1.0, 0.0563], ["Ga", 0.6669, 0.1663, 0.0568], ["Ga", 0.8323, 0.5, 0.0558], ["Ga", 0.9988, 0.8343, 0.0558], ["Ga", 0.0009, 0.3333, 0.0559], ["N", 0.0, 0.5, 0.07], ["N", 0.1667, 0.8333, 0.07], ["N", 0.0, 0.0, 0.07], ["N", 0.1667, 0.3333, 0.07], ["N", 0.3333, 0.6667, 0.07], ["N", 0.3333, 0.1667, 0.07], ["N", 0.5, 0.5, 0.07], ["N", 0.6667, 0.8333, 0.07], ["N", 0.5, 0.0, 0.07], ["N", 0.6667, 0.3333, 0.07], ["N", 0.8333, 0.6667, 0.07], ["N", 0.8333, 0.1667, 0.07], ["Ga", 0.0, 0.5, 0.1123], ["Ga", 0.1667, 0.8333, 0.1123], ["Ga", 0.0, 0.0, 0.1123], ["Ga", 0.1667, 0.3333, 0.1123], ["Ga", 0.3333, 0.6667, 0.1123], ["Ga", 0.3333, 0.1667, 0.1123], ["Ga", 0.5, 0.5, 0.1123], ["Ga", 0.6667, 0.8333, 0.1123], ["Ga", 0.5, 0.0, 0.1123], ["Ga", 0.6667, 0.3333, 0.1123], ["Ga", 0.8333, 0.6667, 0.1123], ["Ga", 0.8333, 0.1667, 0.1123], ["N", 0.1667, 0.6667, 0.1261], ["N", 0.3333, 1.0, 0.1261], ["N", 0.1667, 0.1667, 0.1261], ["N", 0.3333, 0.5, 0.1261], ["N", 0.5, 0.8333, 0.1261], ["N", 0.5, 0.3333, 0.1261], ["N", 0.6667, 0.6667, 0.1261], ["N", 0.8333, 1.0, 0.1261], ["N", 0.6667, 0.1667, 0.1261], ["N", 0.8333, 0.5, 0.1261], ["N", 0.0, 0.8333, 0.1261], ["N", 1.0, 0.3333, 0.1261], ["Ga", 0.1667, 0.6667, 0.1684], ["Ga", 0.3333, 1.0, 0.1684], ["Ga", 0.1667, 0.1667, 0.1684], ["Ga", 0.3333, 0.5, 0.1684], ["Ga", 0.5, 0.8333, 0.1684], ["Ga", 0.5, 0.3333, 0.1684], ["Ga", 0.6667, 0.6667, 0.1684], ["Ga", 0.8333, 1.0, 0.1684], ["Ga", 0.6667, 0.1667, 0.1684], ["Ga", 0.8333, 0.5, 0.1684], ["Ga", 0.0, 0.8333, 0.1684], ["Ga", 1.0, 0.3333, 0.1684], ["N", 0.0, 0.5, 0.1823], ["N", 0.1667, 0.8333, 0.1823], ["N", 0.0, 0.0, 0.1823], ["N", 0.1667, 0.3333, 0.1823], ["N", 0.3333, 0.6667, 0.1823], ["N", 0.3333, 0.1667, 0.1823], ["N", 0.5, 0.5, 0.1823], ["N", 0.6667, 0.8333, 0.1823], ["N", 0.5, 0.0, 0.1823], ["N", 0.6667, 0.3333, 0.1823], ["N", 0.8333, 0.6667, 0.1823], ["N", 0.8333, 0.1667, 0.1823], ["Ga", 0.0, 0.5, 0.2246], ["Ga", 0.1667, 0.8333, 0.2246], ["Ga", 0.0, 0.0, 0.2246], ["Ga", 0.1667, 0.3333, 0.2246], ["Ga", 0.3333, 0.6667, 0.2246], ["Ga", 0.3333, 0.1667, 0.2246], ["Ga", 0.5, 0.5, 0.2246], ["Ga", 0.6667, 0.8333, 0.2246], ["Ga", 0.5, 0.0, 0.2246], ["Ga", 0.6667, 0.3333, 0.2246], ["Ga", 0.8333, 0.6667, 0.2246], ["Ga", 0.8333, 0.1667, 0.2246], ["N", 0.1667, 0.6667, 0.2384], ["N", 0.3333, 1.0, 0.2384], ["N", 0.1667, 0.1667, 0.2384], ["N", 0.3333, 0.5, 0.2384], ["N", 0.5, 0.8333, 0.2384], ["N", 0.5, 0.3333, 0.2384], ["N", 0.6667, 0.6667, 0.2384], ["N", 0.8333, 1.0, 0.2384], ["N", 0.6667, 0.1667, 0.2384], ["N", 0.8333, 0.5, 0.2384], ["N", 0.0, 0.8333, 0.2384], ["N", 1.0, 0.3333, 0.2384], ["H", 0.3333, 1.0, 0.2605], ["H", 0.1667, 0.1667, 0.2605], ["H", 0.3333, 0.5, 0.2605], ["H", 0.5, 0.8333, 0.2605], ["H", 0.6667, 0.6667, 0.2605], ["H", 0.6667, 0.1667, 0.2605], ["H", 0.8333, 0.5, 0.2605], ["H", 0.0, 0.8333, 0.2605], ["H", 1.0, 0.3333, 0.2605], ["Si", 0.494, 0.6594, 0.66], ["Y", 0.7898, 0.44, 0.7475], ["Y", 0.7877, 0.7542, 0.8555], ["O", 0.5155, 0.1966, 0.6895], ["Si", 0.6789, 0.5635, 0.9422], ["O", 0.6275, 0.8063, 0.6447], ["Y", 0.2212, 0.5594, 0.8588], ["Y", 0.9828, 0.3258, 0.8082], ["Si", 0.302, 0.5683, 0.7807], ["O", 0.958, 0.843, 0.8234], ["O", 0.3393, 0.1696, 0.959], ["O", 0.8247, 0.3194, 0.7012], ["O", 0.0151, 0.5071, 0.6498], ["O", 0.6921, 0.8465, 0.8276], ["O", 0.3761, 0.7768, 0.873], ["O", 0.945, 0.7212, 0.888], ["Y", 0.6066, 0.6184, 0.7362], ["O", 0.9422, 0.1331, 0.8412], ["O", 0.0062, 0.5001, 0.8395], ["O", 0.5354, 0.9957, 0.9617], ["O", 0.5587, 0.2536, 0.8736], ["O", 0.3533, 0.6689, 0.6496], ["O", 0.5135, 0.0543, 0.6456], ["O", 0.7058, 0.8696, 0.7541], ["Y", 0.6725, 0.1021, 0.6862], ["O", 0.6945, 0.5069, 0.7127], ["Y", 0.5372, 0.3854, 0.8416], ["O", 0.977, 0.0056, 0.747], ["Y", 0.1931, 0.8443, 0.8913], ["O", 0.4062, 0.3513, 0.9098], ["O", 0.3567, 0.0009, 0.8501], ["O", 0.3605, 0.1853, 0.6437], ["O", 0.1428, 0.9887, 0.9119], ["Y", 0.1597, 0.2317, 0.7533], ["Y", 0.9454, 0.628, 0.8077], ["O", 0.4335, 0.2386, 0.8057], ["Y", 0.884, 0.9744, 0.7986], ["O", 0.6199, 0.0573, 0.8585], ["Y", 0.004, 0.3153, 0.6764], ["O", 0.2345, 0.769, 0.9303], ["O", 0.8272, 0.3109, 0.911], ["Si", 0.4958, 0.2921, 0.7735], ["O", 0.2443, 0.9045, 0.7567], ["Si", 0.8301, 0.9349, 0.7301], ["O", 0.5386, 0.6756, 0.6932], ["O", 0.954, 0.4736, 0.9588], ["O", 0.8278, 0.7983, 0.7147], ["Si", 0.5024, 0.1926, 0.6554], ["O", 0.6145, 0.619, 0.9174], ["O", 0.1783, 0.7946, 0.8078], ["Si", 0.0991, 0.208, 0.8575], ["Si", 0.6876, 0.0112, 0.9516], ["Si", 0.4633, 0.5121, 0.8995], ["O", 0.4388, 0.0263, 0.9032], ["Y", 0.8856, 0.5025, 0.878], ["O", 0.0578, 0.2173, 0.8919], ["Y", 0.6303, 0.0319, 0.7638], ["O", 0.1647, 0.4096, 0.7784], ["O", 0.8296, 0.1674, 0.6488], ["O", 0.8235, 0.6684, 0.6475], ["O", 0.1621, 0.3478, 0.9585], ["O", 0.1915, 0.0016, 0.7042], ["Si", 0.2791, 0.8171, 0.7805], ["O", 0.5775, 0.2116, 0.7604], ["Y", 0.1776, 0.1446, 0.6734], ["Y", 0.8087, 0.4984, 0.6772], ["O", 0.8218, 0.1529, 0.9626], ["Y", 0.2043, 0.0213, 0.8191], ["O", 0.3607, 0.6615, 0.9599], ["Y", 0.0344, 0.8174, 0.732], ["O", 0.6113, 0.4563, 0.7717], ["O", 0.9012, 0.6641, 0.7631], ["O", 0.3458, 0.557, 0.9048], ["Y", 0.3898, 0.0776, 0.7267], ["O", 0.7592, 0.5385, 0.8416], ["O", 0.6833, 0.8679, 0.9622], ["O", 0.5587, 0.4689, 0.9644], ["O", 0.8088, 0.0155, 0.7029], ["O", 0.6667, 0.9957, 0.9175], ["O", 0.6748, 0.2908, 0.9615], ["O", 0.4449, 0.9099, 0.7905], ["O", 0.1114, 0.1175, 0.7939], ["Y", 0.1771, 0.1893, 0.9302], ["O", 0.4906, 0.5256, 0.6452], ["Y", 0.4995, 0.8473, 0.8332], ["O", 0.3409, 0.6287, 0.8141], ["Y", 0.4963, 0.2212, 0.927], ["O", 0.1832, 0.8493, 0.6448], ["O", 0.4232, 0.5679, 0.7618], ["Y", 0.8176, 0.0966, 0.8833], ["O", 0.6457, 0.3312, 0.6439], ["O", 0.251, 0.6724, 0.7655], ["O", 0.1743, 0.3601, 0.8425], ["O", 0.5169, 0.5426, 0.8661], ["O", 0.8872, 0.4276, 0.7861], ["Si", 0.81, 0.3776, 0.9404], ["Y", 0.4414, 0.8131, 0.921], ["O", 0.5348, 0.9955, 0.7219], ["Y", 0.1772, 0.7041, 0.6713], ["O", 0.0118, 0.6542, 0.7015], ["Y", 0.9283, 0.8608, 0.9227], ["O", 0.1914, 0.1342, 0.8552], ["O", 0.1542, 0.3083, 0.6466], ["O", 0.12, 0.2521, 0.7058], ["O", 0.3655, 0.244, 0.7506], ["O", 0.8337, 0.1352, 0.7838], ["O", 0.0904, 0.5645, 0.8938], ["O", 0.8292, 0.9095, 0.889], ["Si", 0.4945, 0.0833, 0.87], ["O", 0.01, 0.0192, 0.9584], ["Y", 0.8113, 0.8375, 0.6692], ["Y", 0.166, 0.5328, 0.9348], ["O", 0.817, 0.6854, 0.9588], ["O", 0.7402, 0.4724, 0.9249], ["O", 0.9952, 0.9964, 0.6477]]}, "definitions": "The barrier for holes is the channel's valence edge less the insulator's, and that for electrons is the insulator's conduction edge less the channel's. By our own rule, the glass's valence edge passes over one filled level for every 20 anions, which in oxides usually puts it 0.2 to 0.7 eV under the highest, and with nitrogen can put it further. Its conduction edge passes over up to as many empty levels that are spread over fewer than ten atoms.", "run_times": ["r²SCAN and HSE06 on the channel's crystal (4 atoms): 11 s on 16 vCPUs (Intel Xeon).", "melt, quench and vibrations of the glass with PET-MAD, 6 runs (106 atoms): 1,943 to 2,225 s each on 4 vCPUs (AMD EPYC).", "r²SCAN relaxation of the glass in the DFT code, 6 runs (106 atoms): 108 to 1,017 s each on 16 vCPUs (AMD EPYC, Intel Xeon).", "levels of the glass in the DFT code, once with HSE06 and twice with dielectric-dependent PBE0, 6 runs (106 atoms): 289 to 596 s each on 16 vCPUs (AMD EPYC, Intel Xeon).", "melt and quench of the insulator on the channel with PET-MAD, 10 runs (283 atoms): 672 to 2,338 s each on 16 vCPUs (AMD EPYC, Intel Xeon).", "r²SCAN relaxation of the stack in the DFT code, 10 runs (373 atoms): 312 to 608 s each on 16 vCPUs (AMD EPYC, Intel Xeon)."]}